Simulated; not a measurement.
{"reaction": "[Zn(H₂O)₆]²⁺ + C₆H₄N₃⁻ ⇌ [Zn(C₆H₄N₃)(H₂O)₅]⁺ + H₂O", "what": "Binding of C₆H₄N₃⁻, to give Zn(II) with 1 × benzotriazole, at a net charge of +1", "ligand": {"name": "benzotriazole", "as_a_neutral_molecule": "C₆H₅N₃", "SMILES_without_its_movable_protons,_and_with_its_donors_numbered": "c12ccccc1[n-:1][n:2][n:3]2"}, "about": "An equilibrium in water at 25 °C and infinite dilution, of the sort that decides what wet etches, cleans and polishes dissolve and keep in solution. A complex here has one central atom, and is given in its lowest form found, with whatever number of bound waters that has. Ions and ligands are crossed to fill series, so many of these species would really precipitate, polymerise or react further, or form too slowly to be seen, and none of that is considered.", "series": ["Binding of C₆H₄N₃⁻, to give M(II) with 1 × benzotriazole, at a net charge of +1", "Binding of L, with a charge of −1, to give Zn(II) with 1 × L, at a net charge of +1", "Binding of C₆H₄N₃⁻, to give Zn(II) with n × benzotriazole, at a net charge of +2 − n"], "method": {"solvent": "There are two models of the water, both inside a continuum. The fuller one gives each solute 12 explicit outer waters, beyond any that are bound to its centre. The other has no outer waters. The continuum has no hydrogen bonds, and hydrates small or highly charged ions too weakly, so without outer waters a reaction that neutralises charge is often too favourable by many powers of ten.", "structures": "The learned potential OrbMol-v2, with a cheap continuum and corrections from DFT, searched the number of bound waters, the donors, the protons' places, the shape and the conformation. The lowest forms were then relaxed in B3LYP-D4 by PySCF, in C-PCM water with SMD's radii, with def2-SVP on H to F, def2-TZVP on heavier atoms (less the main groups' f functions), and diffuse functions on N, chalcogens and halogens. They were ranked by their free energy in ωB97M-V, the main method, less 8 kJ/mol for each bound water, which is our estimate of its gain from outer waters. The lowest was given outer waters, as were any close second and any likely form with one or two more bound waters, which may last only among outer ones. The lowest of those was then taken, by that method and the potential's vibrations, or by DFT's own where those were in doubt. It's used in every method. The model with no outer waters uses the form from which that cluster was begun, which needn't be its own lowest. Except under its clusters, a species is described below as it is with no outer waters.", "outer_waters": "The learned potential searched about 250 arrangements of the outer waters on that form, and B3LYP-D4 relaxed the whole of the likeliest cluster in which the solute keeps its protons and ligands. Its vibrations are from one-sided differences of DFT's forces, less the potential's estimate of their anharmonic error. A solute X has the chemical potential of X(H₂O)₁₂, less that of (H₂O)₁₂ at a twelfth of the liquid's concentration. One minimum so stands for the liquid's many arrangements. Bound waters may come off as it relaxes, which leaves more than 12 outer ones, and those further ones are subtracted at water's own chemical potential. The solute's conformation isn't searched again among the waters, so it may keep an inner hydrogen bond that they would really open. A free ligand, or an ion with only water's ligands, usually has the mean of two or three independent searches. Any CCSD(T) value with outer waters is ωB97M-V's, plus what CCSD(T) changes in the reaction without them, in which each proton is for this counted as H₃O⁺ less H₂O. There is none if a species has another form among the waters.", "free_energies": "All methods share the terms for nuclear motion: a rigid rotor with B3LYP-D4's unscaled harmonic vibrations, from differences of its forces, with Grimme's free-rotor entropy for modes under about 100 cm⁻¹. Small imaginary wavenumbers, which waters' nearly free turns often give, count as real. The terms include the spin's multiplicity and the symmetry number, which for a complex and its clusters is that of its donors on the nearest ideal polyhedron, halved if it's chiral and its ligand isn't. A linear complex has the whole molecule's, if that is larger. Other forms, conformers and orbital degeneracy aren't counted. Solutes are at 1 mol/L, and water is the pure liquid.", "energies": "Final energies are single points by PySCF, in the def2-TZVPD basis with density fitting, in SMD's continuum of water at 25 °C, with SMD18's radii for Br and I and at least 2 Å for each metal. Elements past Kr have def2's scalar-relativistic core potentials, and there is no other relativity, no spin–orbit coupling and no counterpoise correction. The second continuum is C-PCM, with 1.2 times the van der Waals radii (1.32 Å for H, and at least 2.4 Å for metals) and no surface tensions. The values in a vacuum are on the same structures. There most ions with two or more negative charges don't bind their last electrons, which only the basis holds in.", "water": "With outer waters, a water molecule's chemical potential is the step from (H₂O)₁₂ to (H₂O)₁₃, by the means of about 16 searches of each. Without them, it's that of one molecule in the continuum, at 55.34 mol/L.", "properties": "Charges, spins and Wiberg's bond orders are of ωB97M-V's orbitals in SMD, in intrinsic atomic orbitals that are built on the free atoms' Hartree–Fock orbitals. The frontier levels are that calculation's too, where the lowest empty one is often a diffuse state, and the dipole is about the centre of mass.", "tests": "Of 464 species that were searched again with twice the starts, 13 came out over 14 kJ/mol lower with outer waters, which is 2.5 powers of ten in a constant, and 13 as much higher. The largest fall was 25 kJ/mol. Of 925 searches of outer waters on ions that had several, 1 ended over 25 kJ/mol above their middle one, or the lower of two. Such a stray is left out, but wouldn't be noticed in a complex with a ligand, which nearly always has only one. In 189 reactions with no outer waters, ωB97M-V/def2-QZVPPD was 2.9 kJ/mol from the main method on average (4.2% of their free energies' mean size). In 189 reactions with no outer waters, ωB97M-V by Psi4 was 0.9 kJ/mol from the main method on average (1.3% of their free energies' mean size).", "runs": "The runs below include those on rival forms, whose warnings needn't apply to the forms that are used."}, "results": [{"model": "with 12 outer waters", "equation": "[Zn(H₂O)₆]²⁺ + C₆H₄N₃⁻ ⇌ [Zn(C₆H₄N₃)(H₂O)₅]⁺ + H₂O", "known_error": "Against 553 binding constants that were measured, or follow from measured constants, ωB97M-V's values with 12 outer waters were 2.5 powers of ten off on average (50% of their mean size), with a mean error of +1.8. The other methods' average misses were: PBE0-D3(BJ) 3.3, r²SCAN-D4 2.9, CCSD(T) 2.5 (on 131). Between like-charged cases that differ only in the ion or the ligand, the 2741 changes were off by 67% of their measured mean size, and 92% of the 1754 of a power of ten or more had the right sign. Within one oxidation state, the 2708 changes were off by 67% of their measured mean size, and 92% of the 1736 of a power of ten or more had the right sign. The check of ωB97M-V, whose marks were 2 powers of ten, 50% and 85%, was missed. For the 270 with a ligand that we class, like this one, as binding by one donor, the mean error was +0.3, with a standard deviation of 1.9. For the 137 with this case's charges, the mean error was +1.3, with a standard deviation of 2.0. For the 45 with this ion, the mean error was +2.7, with a standard deviation of 2.1. Too few have this ligand to give an error for those.", "scatter": "Independent searches of one solute's outer waters scatter by about 6 kJ/mol, which here is a standard deviation of about 1.3 in the value.", "log₁₀ K of binding": {"ωB97M-V": 4.1, "PBE0-D3(BJ)": 4.1, "r²SCAN-D4": 3.9}, "agreement": "The 3 methods agree in sign, and span 0.2, or 5% of ωB97M-V's value. They share the structures and the model of the water, whose errors aren't in that spread."}, {"model": "with no outer waters", "equation": "[Zn(H₂O)₆]²⁺ + C₆H₄N₃⁻ ⇌ [Zn(C₆H₄N₃)(H₂O)₅]⁺ + H₂O", "known_error": "Against 553 binding constants that were measured, or follow from measured constants, ωB97M-V's values with no outer waters were 9.3 powers of ten off on average (185% of their mean size), with a mean error of +9.3. The other methods' average misses were: PBE0-D3(BJ) 10.0, r²SCAN-D4 10.1, LC-ωPBE-D3(BJ) 10.4, CCSD(T) 9.1 (on 188). Between like-charged cases that differ only in the ion or the ligand, the 2741 changes were off by 121% of their measured mean size, and 93% of the 1754 of a power of ten or more had the right sign. Within one oxidation state, the 2708 changes were off by 120% of their measured mean size, and 93% of the 1736 of a power of ten or more had the right sign. The check of ωB97M-V, whose marks were 2 powers of ten, 50% and 85%, was missed. For the 270 with a ligand that we class, like this one, as binding by one donor, the mean error was +6.9, with a standard deviation of 5.1. For the 137 with this case's charges, the mean error was +7.7, with a standard deviation of 4.2. For the 45 with this ion, the mean error was +8.0, with a standard deviation of 5.3. Too few have this ligand to give an error for those.", "log₁₀ K of binding": {"ωB97M-V": 6.4, "PBE0-D3(BJ)": 7.7, "r²SCAN-D4": 7.2, "LC-ωPBE-D3(BJ)": 7.7}, "agreement": "The 4 methods agree in sign, and span 1.3, or 20% of ωB97M-V's value. They share the structures and the model of the water, whose errors aren't in that spread.", "in_another_continuum": {"ωB97M-V in C-PCM": 8.7}}], "free_energy's_parts_kJ_per_mol": {"ωB97M-V energy in a vacuum": -876.9, "ωB97M-V SMD solvation": 810.7, "B3LYP-D4 nuclear motion, with spin and symmetry": 29.7, "total with no outer waters": -36.6, "ωB97M-V change to the model with outer waters": 13.4, "total with 12 outer waters": -23.1}, "species": [{"species": "[Zn(H₂O)₆]²⁺", "spin": "singlet", "coordination_number": 6, "shape": "octahedral", "bonds_to_the_centre": [{"donor": "H₂O", "B3LYP-D4_lengths_Å": [2.12, 2.12, 2.121, 2.125, 2.128, 2.128], "ωB97M-V_bond_orders": [0.11, 0.11, 0.11, 0.11, 0.11, 0.11]}], "ωB97M-V_charges_e": {"Zn": 1.58, "H₂O, on average": 0.07}, "most_positive_proton": {"on": "O", "ωB97M-V_charge_e": 0.436, "B3LYP-D4_bond_length_Å": 0.971}, "ωB97M-V_levels_eV": {"highest filled": -12.048, "lowest empty": 0.319}, "ωB97M-V_dipole_D": 6.14, "ωB97M-V_SMD_solvation_energy_kJ_per_mol": -912.2, "B3LYP-D4_zero_point_energy_kJ_per_mol": 382.4, "B3LYP-D4_symmetric_stretch_of_the_bonds_to_the_centre_cm⁻¹": 347, "symmetry_number": 24, "searched": {"relaxations by the learned potential": 264, "constitutions ranked by DFT": 9, "forms that DFT began to relax": 6}, "other_forms": [{"form": "[Zn(H₂O)₅]²⁺", "spin": "singlet", "shape": "trigonal bipyramidal", "donors": {"H₂O": 5}, "free_energy_above_it_with_no_outer_waters_kJ_per_mol": {"ωB97M-V": 15.4, "PBE0-D3(BJ)": 12.4, "r²SCAN-D4": 18.5, "LC-ωPBE-D3(BJ)": 10.0}}], "its_clusters_with_outer_waters": [{"hydrogen_bonds_given_to_the_outer_waters": 12, "hydrogen_bonds_taken_from_them": 5, "ωB97M-V_charge_on_them_e": 0.56, "B3LYP-D4_bonds_to_the_centre_Å": {"H₂O": [2.102, 2.126, 2.15, 2.161, 2.169, 2.171]}, "ωB97M-V_chemical_potential_less_that_with_no_outer_waters_kJ_per_mol": -14.2}, {"hydrogen_bonds_given_to_the_outer_waters": 12, "hydrogen_bonds_taken_from_them": 5, "ωB97M-V_charge_on_them_e": 0.54, "B3LYP-D4_bonds_to_the_centre_Å": {"H₂O": [2.125, 2.137, 2.139, 2.141, 2.162, 2.184]}, "ωB97M-V_chemical_potential_less_that_with_no_outer_waters_kJ_per_mol": -15.3}, {"hydrogen_bonds_given_to_the_outer_waters": 11, "hydrogen_bonds_taken_from_them": 4, "ωB97M-V_charge_on_them_e": 0.56, "B3LYP-D4_bonds_to_the_centre_Å": {"H₂O": [2.119, 2.123, 2.126, 2.138, 2.162, 2.198]}, "ωB97M-V_chemical_potential_less_that_with_no_outer_waters_kJ_per_mol": -17.9}]}, {"species": "C₆H₄N₃⁻", "spin": "singlet", "ωB97M-V_most_negative_donor's_charge_e": -0.39, "ωB97M-V_levels_eV": {"highest filled": -8.042, "lowest empty": 1.337}, "ωB97M-V_dipole_D": 9.48, "ωB97M-V_SMD_solvation_energy_kJ_per_mol": -246.2, "B3LYP-D4_zero_point_energy_kJ_per_mol": 244.1, "symmetry_number": 2, "searched": {"relaxations by the learned potential": 176, "constitutions ranked by DFT": 1, "forms that DFT began to relax": 2}, "its_clusters_with_outer_waters": [{"hydrogen_bonds_given_to_the_outer_waters": 0, "hydrogen_bonds_taken_from_them": 5, "ωB97M-V_charge_on_them_e": -0.36, "ωB97M-V_chemical_potential_less_that_with_no_outer_waters_kJ_per_mol": -1.6}, {"hydrogen_bonds_given_to_the_outer_waters": 0, "hydrogen_bonds_taken_from_them": 5, "ωB97M-V_charge_on_them_e": -0.35, "ωB97M-V_chemical_potential_less_that_with_no_outer_waters_kJ_per_mol": -9.4}, {"hydrogen_bonds_given_to_the_outer_waters": 0, "hydrogen_bonds_taken_from_them": 4, "ωB97M-V_charge_on_them_e": -0.36, "ωB97M-V_chemical_potential_less_that_with_no_outer_waters_kJ_per_mol": -2.5}]}, {"species": "[Zn(C₆H₄N₃)(H₂O)₅]⁺", "spin": "singlet", "coordination_number": 6, "shape": "octahedral", "opposite_each_other": ["H₂O and H₂O", "H₂O and H₂O", "H₂O and ring N (like atom 2) of C₆H₄N₃"], "bonds_to_the_centre": [{"donor": "ring N (like atom 2) of C₆H₄N₃", "B3LYP-D4_lengths_Å": [2.065], "ωB97M-V_bond_orders": [0.17]}, {"donor": "H₂O", "B3LYP-D4_lengths_Å": [2.102, 2.165, 2.168, 2.176, 2.176], "ωB97M-V_bond_orders": [0.12, 0.1, 0.1, 0.1, 0.1]}], "ωB97M-V_charges_e": {"Zn": 1.56, "C₆H₄N₃": -0.77, "H₂O, on average": 0.04}, "most_positive_proton": {"on": "O", "ωB97M-V_charge_e": 0.437, "B3LYP-D4_bond_length_Å": 0.971}, "ωB97M-V_levels_eV": {"highest filled": -8.567, "lowest empty": 0.451}, "ωB97M-V_dipole_D": 13.32, "ωB97M-V_SMD_solvation_energy_kJ_per_mol": -316.9, "B3LYP-D4_zero_point_energy_kJ_per_mol": 573.6, "symmetry_number": 4, "searched": {"relaxations by the learned potential": 660, "constitutions ranked by DFT": 68, "forms that DFT began to relax": 12}, "other_forms": [{"form": "[Zn(C₆H₄N₃)(H₂O)₄]⁺", "spin": "singlet", "shape": "trigonal bipyramidal", "donors": {"ring N (like atom 2) of C₆H₄N₃": 1, "H₂O": 4}, "free_energy_above_it_with_no_outer_waters_kJ_per_mol": {"ωB97M-V": 4.4, "PBE0-D3(BJ)": 0.9, "r²SCAN-D4": 6.7, "LC-ωPBE-D3(BJ)": -1.4}}, {"form": "[Zn(C₆H₅N₃)(OH)(H₂O)₃]⁺", "spin": "singlet", "shape": "trigonal bipyramidal", "donors": {"ring N (like atom 1) of C₆H₅N₃": 1, "H₂O": 3, "OH": 1}, "the_ligands'_movable_protons_are_on": {"ring N (like atom 1)": 1}, "free_energy_above_it_with_no_outer_waters_kJ_per_mol": {"ωB97M-V": 13.2, "PBE0-D3(BJ)": 12.6, "r²SCAN-D4": 18.0, "LC-ωPBE-D3(BJ)": 2.6}}], "B3LYP-D4_harmonic_wavenumbers_cm⁻¹": "37i 28 48 62 80 84 96 104 121 123 126 139 152 158 173 191 223 250 268 278 279 286 337 346 363 405 428 432 449 457 512 522 537 551 568 589 603 641 714 772 796 802 809 826 882 921 983 1006 1020 1044 1129 1144 1248 1258 1281 1326 1347 1429 1477 1526 1576 1580 1583 1583 1584 1614 1670 3180 3189 3200 3204 3410 3416 3747 3749 3750 3800 3801 3823 3825 3825", "B3LYP-D4_atoms_Å": "Zn 0.000 0.000 0.000; C -1.533 2.640 -2.800; C -1.845 3.179 -4.069; C -2.522 4.387 -4.089; C -2.892 5.062 -2.888; C -2.594 4.546 -1.639; C -1.902 3.314 -1.602; N -1.464 2.553 -0.562; N -0.876 1.502 -1.113; N -0.886 1.499 -2.436; H -1.562 2.663 -4.988; H -2.783 4.841 -5.048; H -3.425 6.013 -2.965; H -2.877 5.063 -0.720; O 1.937 0.970 0.093; O -1.763 -1.248 0.151; O -0.724 1.145 1.702; O 0.973 -1.513 1.089; O 0.368 -0.915 -1.939; H -1.103 1.921 1.221; H 1.302 -1.041 -2.171; H -2.482 -0.829 0.652; H 2.669 0.446 -0.272; H 0.367 -2.139 1.517; H -0.029 1.504 2.277; H 1.569 -1.202 1.790; H 0.039 -0.188 -2.523; H 1.966 1.814 -0.386; H -2.149 -1.462 -0.714", "its_clusters_with_outer_waters": [{"hydrogen_bonds_given_to_the_outer_waters": 10, "hydrogen_bonds_taken_from_them": 7, "ωB97M-V_charge_on_them_e": 0.27, "B3LYP-D4_bonds_to_the_centre_Å": {"ring N (like atom 2) of C₆H₄N₃": [2.156], "H₂O": [2.09, 2.138, 2.156, 2.163, 2.24]}, "ωB97M-V_chemical_potential_less_that_with_no_outer_waters_kJ_per_mol": -15.9}], "the_first_cluster's_B3LYP-D4_atoms_Å": "Zn 0.000 0.000 0.000; C -1.570 2.569 -3.003; C -2.002 2.975 -4.284; C -2.477 4.271 -4.398; C -2.530 5.155 -3.280; C -2.107 4.766 -2.020; C -1.620 3.447 -1.895; N -1.137 2.758 -0.822; N -0.816 1.549 -1.258; N -1.055 1.390 -2.553; H -1.962 2.297 -5.139; H -2.825 4.633 -5.369; H -2.915 6.166 -3.430; H -2.146 5.441 -1.163; O 1.858 1.062 0.264; O -1.822 -1.159 -0.118; O -0.708 0.728 1.827; O 1.018 -1.583 1.215; O 0.677 -1.221 -1.619; H -1.442 1.379 1.816; H 1.523 -1.656 -1.376; H -2.588 -0.723 0.347; H 2.460 0.976 -0.521; H 0.353 -2.194 1.604; H -0.115 0.991 2.579; H 1.534 -1.186 1.949; H 0.888 -0.735 -2.448; H 1.673 2.025 0.411; H -2.082 -1.250 -1.070; O 3.457 0.460 -1.839; H 3.482 -0.468 -1.533; H 2.814 0.461 -2.578; O -2.763 2.525 1.444; H -2.842 3.304 2.016; H -2.215 2.799 0.669; O -3.824 -0.083 1.354; H -3.512 -0.485 2.196; H -3.591 0.865 1.427; O 3.073 -2.121 -0.575; H 3.371 -3.035 -0.694; H 2.492 -2.124 0.218; O -1.264 -2.964 1.834; H -1.564 -2.514 1.006; H -1.420 -3.912 1.704; O -2.363 -1.103 -2.799; H -1.844 -0.266 -2.877; H -1.841 -1.766 -3.276; O -0.848 -0.431 5.404; H -1.505 -0.801 4.767; H -0.409 -1.204 5.788; O -2.708 -1.421 3.587; H -3.373 -1.945 4.060; H -2.216 -2.070 3.025; O 2.776 0.027 2.623; H 2.645 0.479 1.754; H 3.723 -0.163 2.696; O 0.769 1.311 4.001; H 1.588 0.854 3.712; H 0.279 0.662 4.561; O 1.312 0.429 -3.734; H 0.436 0.827 -3.514; H 1.241 0.108 -4.646; O 1.024 3.595 0.775; H 0.817 3.619 1.722; H 0.161 3.411 0.330"}], "run_times": ["a search by a learned potential (OrbMol-v2, with a cheap continuum), with single points by B3LYP-D4 in C-PCM water in PySCF, 3 runs (3 to 22 atoms): 18 to 226 s each on 8 vCPUs (AMD EPYC).", "relaxation of the likeliest forms by B3LYP-D4 in C-PCM water, in PySCF, 2 runs (19 to 23 atoms): 156 to 412 s each on 8 vCPUs (AMD EPYC).", "a search by a learned potential (OrbMol-v2, with a cheap continuum), with single points and forces by B3LYP-D4 in C-PCM water in PySCF (19 atoms): 164 s on 8 vCPUs (AMD EPYC).", "relaxation of the likeliest forms by B3LYP-D4 in C-PCM water, in PySCF, 2 runs (3 to 13 atoms): 17 to 59 s each on 4 vCPUs (AMD EPYC).", "vibrations by B3LYP-D4 in C-PCM water, in PySCF, 2 runs (3 to 13 atoms): 5 to 371 s each on 4 vCPUs (AMD EPYC).", "def2-TZVPD single points in PySCF, in four functionals in SMD water, and in ωB97M-V also in C-PCM and a vacuum, 7 runs (3 to 23 atoms): 11 to 1,112 s each on 4 vCPUs (AMD EPYC, Intel Xeon).", "vibrations by B3LYP-D4 in C-PCM water, in PySCF, 5 runs (16 to 29 atoms): 155 to 1,188 s each on 16 vCPUs (AMD EPYC, Intel Xeon).", "a search of outer waters by a learned potential (OrbMol-v2, with a cheap continuum), 7 runs (49 to 65 atoms): 774 to 1,641 s each on 32 vCPUs (AMD EPYC).", "relaxation with outer waters by B3LYP-D4 in C-PCM water, in PySCF, 6 runs (49 to 55 atoms): 421 to 756 s each on 16 vCPUs (AMD EPYC).", "vibrations with outer waters by B3LYP-D4 in C-PCM water, in PySCF, 16 runs (49 to 65 atoms): 1,008 to 3,415 s each on 32 vCPUs (AMD EPYC, Intel Xeon).", "def2-TZVPD single points in PySCF, in three functionals in SMD water, 6 runs (49 to 55 atoms): 663 to 1,275 s each on 16 vCPUs (AMD EPYC, Intel Xeon).", "a search by a learned potential (OrbMol-v2, with a cheap continuum), with single points by B3LYP-D4 in C-PCM water in PySCF (29 atoms): 662 s on 16 vCPUs (AMD EPYC).", "relaxation of the likeliest forms by B3LYP-D4 in C-PCM water, in PySCF, 2 runs (29 atoms): 437 to 818 s each on 16 vCPUs (AMD EPYC).", "a search by a learned potential (OrbMol-v2, with a cheap continuum), with single points and forces by B3LYP-D4 in C-PCM water in PySCF, 2 runs (29 atoms): 778 to 794 s each on 16 vCPUs (AMD EPYC).", "def2-TZVPD single points in PySCF, in four functionals in SMD water, and in ωB97M-V also in C-PCM and a vacuum, 5 runs (26 to 29 atoms): 677 to 1,245 s each on 8 vCPUs (AMD EPYC, Intel Xeon).", "relaxation with outer waters by B3LYP-D4 in C-PCM water, in PySCF (65 atoms): 996 s on 32 vCPUs (AMD EPYC).", "def2-TZVPD single points in PySCF, in three functionals in SMD water (65 atoms): 1,645 s on 32 vCPUs (Intel Xeon)."]}